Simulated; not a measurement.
{"formula": "LaZn", "space_group": "Pm-3m", "property": "thermal expansion", "method": {"name": "harmonic phonons by finite displacements in r²SCAN", "program": "Our DFT code for the forces and phonopy 4.13 for the interpolation, with our own scripts for the force constants and sums", "known_error": "In our tests of r²SCAN, 11 of 136 crystals with a measured structure had an imaginary mode, and in 7 crystals whose lowest mode was at 20i to 73i cm⁻¹, VASP's lay within 9 cm⁻¹ of it."}, "notes": ["The electrons are smeared by 0.15 eV, which weakens any anomaly that comes from the Fermi surface.", "In a metal an imaginary mode can depend on the functional: in our test on a compound without moments, one of about 70i cm⁻¹ in r²SCAN was a real 75 in PBEsol.", "The k-points can move a metal's low modes far: in our tests a denser mesh raised one by half in one metal, and made a large imaginary one real in another."], "values": {"mean_linear_expansion_at_300_K_1e-6_per_K": null}, "structure": {"cell": {"a": 3.753}, "sites": [["La", "1a", 0, 0, 0], ["Zn", "1b", 0.5, 0.5, 0.5]], "relaxed_in": "r²SCAN", "starting_structure": "a measured one from the Crystallography Open Database"}, "ground_state": {"method": "r²SCAN", "program": "our DFT code", "energy_above_hull_meV_per_atom": 0, "magnetic_order": "none"}, "notes_on_the_results": {"notes": ["No expansion was calculated, since the quasi-harmonic approximation needs every phonon to be real.", "There are imaginary modes at 1 of the 6 wavevectors that were calculated. The lowest calculated mode is 15i cm⁻¹ at M. It has 57% of its kinetic energy on Zn and 43% on La. Zn moves furthest. So the crystal, as calculated, would probably distort at 0 K, unless zero-point motion prevents it. Heat can make such a structure stable, which harmonic phonons can't show."]}, "run_times": {"this_property": ["Our DFT code, r²SCAN single point, 2 runs (2 atoms): 10 s (6,912 k-points) and 17 s (16,000 k-points) on 4 vCPUs (AMD EPYC).", "Our DFT code, r²SCAN single point, 8 runs: from 27 s (4 atoms, 3,456 k-points) to 83 s (8 atoms, 1,728 k-points) on 16 vCPUs (AMD EPYC), summing to 7.1 min.", "phonopy, phonon spectrum and thermal properties from given force constants (2 atoms): 2 s on 4 vCPUs (AMD EPYC).", "phonopy, phonon density of states from given force constants (2 atoms): 2 s on 4 vCPUs (AMD EPYC).", "Together these used 1.9 vCPU-hours."]}}